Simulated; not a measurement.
{"formula": "PdAu2Bi4", "space_group": "R-3m", "property": "Bader charges", "method": {"name": "r²SCAN+rVV10, with Bader's analysis of the density", "program": "our DFT code", "known_error": "In our tests on over 100 crystals, our DFT code's and VASP's mean charges of an element differed by 0.01 e in the median, and by about 0.3 e at most, in perchlorates, where our DFT code's match a calculation with all the electrons."}, "notes": ["A Bader charge is not an oxidation state: in a salt it's usually smaller, and in an alloy it also counts how the atoms share the space.", "Our own script averages the atoms' charges, and gives any maximum of the density on a bond between two like atoms of a non-metal or metalloid to those atoms.", "Electrons between the atoms, as in an electride, count as an atom's unless the density has a maximum there.", "The values leave out spin–orbit coupling."], "structure": {"cell": {"a": 4.615, "c": 29.21}, "sites": [["Pd", "3a", 0, 0, 0], ["Au", "6c", 0, 0, 0.0945], ["Bi", "6c", 0, 0, 0.2019], ["Bi", "6c", 0, 0, 0.3748]], "relaxed_in": "r²SCAN+rVV10", "starting_structure": "a calculated one from the Alexandria database"}, "values": {"mean_charges_e": {"Pd": -0.4, "Au": -0.63, "Bi": 0.42}, "mean_basin_volumes_Å3": {"Pd": 19.8, "Au": 24.3, "Bi": 27.8}}, "ground_state": {"method": "r²SCAN+rVV10", "program": "our DFT code", "energy_above_hull_meV_per_atom": 51, "magnetic_order": "none"}, "notes_on_the_results": {"notes": ["The remaining notes are on the crystal's structure and ground state.", "Another structure of this formula, one from Alexandria in space group C2/m, lies 37 meV per atom below the crystal."]}, "run_times": {"this_property": ["Our DFT code, r²SCAN+rVV10 single point with Bader charges (7 atoms, 578 k-points): 43 s on 4 vCPUs (Intel Xeon)."]}}